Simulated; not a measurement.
{"formula": "Pb5Ti5O14", "space_group": "P1", "property": "point defect", "of": {"defect": "N on O's site", "site": ["O", "1a", 0.7962, 0.8851, 0.5879]}, "method": {"name": "r²SCAN supercell at one k-point, searched from several starting structures in PBEsol, relaxed in VASP, given its energies by single points in our DFT code, corrected for its size, and set against HSE06's band edges", "program": "VASP 6.6.1 for the supercells' structures, with our DFT code for their energies, our DFT code for the band edges and the permittivity, and pydefect 0.10.1 for the correction", "known_error": "Twenty-four acceptors' levels were 0.26 eV from measured ones on average, and mostly too deep; formation energies were 0.5 eV off for Schottky and Frenkel pairs, nearly all in halides, and a like calculation of neutral oxygen vacancies was 0.8 eV off. All those tests but the oxygen vacancies' had VASP's energies for the supercells, and not our DFT code's. The cells weren't relaxed again in our DFT code, which would usually change the energies only slightly."}, "notes": ["Charges from +1 to −1 were calculated, in a supercell of 72 atoms whose images lie 9.8 Å apart. There, at one mean-value k-point, away from Γ, VASP relaxed eleven defect structures with PBEsol, and then, with r²SCAN, the best at each charge that the defect held. A relaxation stops, often at its first step in the second functional, once it is predicted to gain under 4 meV more in the first or 8 meV in the second, and that gain is counted. One that runs out of steps may have up to 50 meV left. The size correction (after Kumagai and Oba) uses a static permittivity of 18 to 66 by axis. Of three sites it is on the one that is lowest at a charge of −1, by 0.11 and 0.11 eV in PBEsol. Its other charges were started only there, and on another site its levels may differ. Of the 14 sites that O has, only three were calculated.", "Only the nearest neighbours are listed, so longer bonds may be left out."], "caution": "Some of these results are doubtful; see the notes after them.", "values": {"host_band_gap_eV": 1.38, "stable_charges": [1, -1], "further_charges_may_be_stable": true, "transition_levels": [{"charges": "+1/-1", "above_valence_band_eV": null, "below_conduction_band_eV": null}], "formation_energy_with_fermi_level_at_valence_band_top_eV": {"+1": null, "-1": 1.99}, "formation_energy_with_fermi_level_in_mid_gap_eV": null, "growth_for_these_energies": {"favours_the_defect": "most", "chemical_potentials_from_elements_at_0_K_eV": {"N": -1.03, "O": -2.7}, "in_equilibrium_with": ["the phases into which the crystal would decompose, in its place", "N₂ gas at 1000 K and 1 bar", "elemental Pb", "solid PbTiO₃ from the Materials Project", "solid PbTi₃O₇ from the Materials Project"]}}, "structure": {"cell": {"a": 6.003, "b": 7.093, "c": 8.505, "alpha": 77.42, "beta": 72.6, "gamma": 82.58}, "sites": [["Pb", "1a", 0, 0, 0], ["Pb", "1a", 0.1799, 0.8269, 0.6375], ["Pb", "1a", 0.4112, 0.6271, 0.2199], ["Pb", "1a", 0.6113, 0.429, 0.8156], ["Pb", "1a", 0.8039, 0.2216, 0.4088], ["Ti", "1a", 0.0509, 0.5223, 0.0145], ["Ti", "1a", 0.226, 0.3504, 0.602], ["Ti", "1a", 0.4351, 0.1352, 0.2098], ["Ti", "1a", 0.6155, 0.9598, 0.7982], ["Ti", "1a", 0.8335, 0.7419, 0.4054], ["O", "1a", -0.0089, 0.2037, 0.6751], ["O", "1a", -0.0026, 0.6831, 0.1817], ["O", "1a", 0.0916, 0.5857, 0.4852], ["O", "1a", 0.1903, 0.4918, 0.7851], ["O", "1a", 0.2039, 0.9879, 0.285], ["O", "1a", 0.3009, 0.3761, 0.0868], ["O", "1a", 0.3989, 0.2881, 0.3832], ["O", "1a", 0.4219, 0.7766, 0.8882], ["O", "1a", 0.4803, 0.1863, 0.6861], ["O", "1a", 0.6016, 0.0802, 0.9836], ["O", "1a", 0.6103, 0.5847, 0.4809], ["O", "1a", 0.6917, 0.9776, 0.2868], ["O", "1a", 0.7962, 0.8851, 0.5879], ["O", "1a", 0.7973, 0.3976, 0.0805]], "relaxed_in": "r²SCAN", "starting_structure": "a calculated one from the Alexandria database"}, "ground_state": {"method": "r²SCAN", "program": "our DFT code", "energy_above_hull_meV_per_atom": 104, "magnetic_order": "none"}, "notes_on_the_results": {"notes": ["Aligned by the mean electrostatic potential, HSE06's valence-band top lies 0.13 eV below r²SCAN's, and its conduction-band bottom 0.55 eV above r²SCAN's, whose gap is 0.70 eV with the supercell's settings. These values leave out spin–orbit coupling, which widens the ground state's gap by 0.06 eV. Unless it is said below, a deep level stays put while those edges move, so its depth changes by that edge's shift.", "The formation energies and levels are from single points in our DFT code with r²SCAN, at the same k-point, on the structures that VASP relaxed: the perfect cell's and the defect's at charges of +1, 0 and −1. The elements' energies are our DFT code's too, as the chemical potentials are. The structures, the spins and the orbitals that decide which states count are VASP's. So are r²SCAN's own gap and band edges above.", "The level (+1/−1) is where those two charges cross, but the charge 0 may be stable between them, since not every starting structure settled in the search for a distortion that traps its hole. The charge of +1 may not be stable at all, since the state at a charge of 0 may lie lower.", "At a charge of −1, it has 2 Ti at 1.91 to 1.95 Å, where O had 2 Ti at 1.94 to 1.98 Å. At a charge of +1, it has 2 Ti at 1.91 to 2.01 Å, where O had 2 Ti at 1.94 to 1.98 Å.", "These energies put the crystal 104 meV per atom above its competing phases of other formulas, so it is taken as level with them, which narrows the chemical potentials' range or fixes them.", "Not every starting structure settled in the search for a distortion that traps a hole at a charge of −1, so a lower state at a charge of 0 may have been missed.", "These further numbers aren't settled. A state at a charge of 0 isn't counted, since a carrier might trap itself more deeply. If it is counted, then by r²SCAN's own states, at +1, 0 and −1, the metastable (0/−1) lies 0.45 eV above the valence-band top.", "N₂ and O₂ are taken as no richer than at 1000 K and 1 bar, and all else is at 0 K. No growth is in equilibrium with so unstable a crystal. Its own atoms' chemical potentials are on average 0.10 eV higher than those that are used, and one element's may be many times that, which would shift the formation energies, but not the levels.", "With two or more holes, this defect may have a lower structure than the search found, since the atoms around it can then bond or move in more ways than were tried. So the values that this is likeliest to change aren't given, and the others are for the structures that were found.", "The remaining notes are on the crystal's structure and ground state.", "At its size, the gap in r²SCAN is typically 20 to 40% too narrow, by our tests, and can be under half the real one."]}, "run_times": {"this_property": ["Our DFT code, r²SCAN single point (24 atoms, 32 k-points): 29 s on 4 vCPUs (AMD EPYC).", "Our DFT code, r²SCAN single point (24 atoms, 120 k-points): 26 s on 16 vCPUs (AMD EPYC).", "Our DFT code, HSE06 single point with band energies (24 atoms, 48 k-points, bands at 6 k-points): 5.8 min on 32 vCPUs (AMD EPYC).", "Our DFT code, r²SCAN single point with band energies (24 atoms, 60 k-points, bands at 4 k-points): 18 s on 16 vCPUs (AMD EPYC).", "Our DFT code, r²SCAN DFPT Γ-point phonons, permittivity and Born charges with their ground state (24 atoms, 75 k-points, further k-points of its own for the field's response): 4.3 min on 16 vCPUs (AMD EPYC).", "pydefect, finite-size charge corrections, 10 runs: 2 to 7 s each on 4 vCPUs (Intel Xeon), summing to 28 s.", "Our DFT code, r²SCAN single point, 4 runs (72 atoms, 1 k-point): from 60 s (charged cell) to 1.8 min (spin-polarised) on 4 vCPUs (Intel Xeon), summing to 4.9 min.", "Its runs, timed or not, include those on the perfect crystal, and any on an element, but not those behind its hull of competing phases."]}}